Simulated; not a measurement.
{"material": "amorphous As₂₀Ga₁₅Ge₉Te₅₆", "nominal_atomic_percent": {"As": 20.0, "Ga": 15.0, "Ge": 9.0, "Te": 56.0}, "how_its_cells_were_made": "A learned potential (a NEP) cooled 6 melts of about 100 atoms (starting temperature 1200 K) at 0.7 K/ps, under 0.3 GPa, and another, PET-MAD, annealed them. VASP, in r²SCAN+rVV10 without spin, then relaxed each glass's atoms and volume at 0 K. The melts were cooled under a load, which was chosen to bring six trial glasses near their measured densities. So fast a quench leaves more disorder than a real glass has, and the composition may really crystallise or unmix.", "cells": 6, "density": {"method": "The volume that VASP's r²SCAN+rVV10 gave after the learned potential's quench.", "known_error": "It was about 4% under the measured density in 32 chalcogenide glasses and films.", "g_per_cm3": 5.29}, "thermal_conductivity": {"method": "Calculated by the harmonic theory of Allen and Feldman, in r²SCAN+rVV10 without spin, by our plane-wave PAW DFT code. That relaxed each cell's atoms again at its volume, to 0.003 eV/Å, and found its force constants by perturbation theory, at 420 eV and Γ. They were interpolated to 4×4×4 wavevectors, with the long-ranged forces of the Born charges. Those forces are left out in cells 3, 4, 5 and 6, where the filled and empty levels at that k-point, which may be a defect's, lie within 0.5 eV, and the levels there are smeared by 0.05 eV. A mode's diffusivity sums its couplings to the others by the heat flux, and we gave that sum's delta function a Gaussian's standard deviation of 0.32 to 0.34 meV, which is four spacings of the lower half of the modes. The modes have Bose–Einstein statistics, and the structure is frozen at every temperature. Anharmonicity, the long free paths of sound waves, any electrons' heat and a film's interfaces are left out.", "known_error": "It usually reads low, and it failed its check on changes. For about 35 chalcogenide glasses and films at room temperature, it gave a median of about 0.75 of the measured value, and 0.6 to 1.15 for eight in ten. Most bulk selenides read about 0.7, as did Ge₂Sb₂Te₅, the best-measured film, while one laboratory's films and two Te-rich glasses mostly read high. It followed the changes among bulk Ge–Ga–Se glasses, but among like tellurides it did worse than assuming none. Other temperatures are unchecked, and many such glasses soften or crystallise below 600 K.", "numerical_tests": "In tests on about ten chalcogenide cells, another k-point moved the value at 300 K by up to 4%, and the recommended 500 eV by about 1% at most. Leaving out the Born charges' forces lowered it by 2 to 6%. VASP's force constants, with our own sum, gave 7% more in one cell. Twice the atoms moved GeSe₂'s by −1 ± 3%.", "at_300_k_w_per_m_k": 0.132, "its_standard_error_over_the_cells": 0.001, "by_cell_at_300_k_w_per_m_k": {"1": 0.13, "2": 0.133, "3": 0.131, "4": 0.133, "5": 0.138, "6": 0.128}, "thermal_diffusivity_at_300_k_mm2_per_s": 0.108, "by_temperature_w_per_m_k": {"100 K": 0.123, "150 K": 0.128, "200 K": 0.131, "250 K": 0.132, "300 K": 0.132, "400 K": 0.133, "500 K": 0.133, "600 K": 0.133}}, "minimum_thermal_conductivity": {"method": "Cahill and Pohl's formula, for comparison, with the speeds of sound from Voigt's averages of VASP's r²SCAN+rVV10 elastic constants. For those a learned potential proposed how the ions follow a strain.", "known_error": "It reads high. For about 35 chalcogenides, the value at 300 K was a median 1.3 times the measured one, and 1.1 to 2.1 for eight in ten. Such cells' Young's moduli average about 14% under the measured ones, so the speeds are probably a little low.", "longitudinal_and_transverse_speeds_km_per_s": [2.37, 1.31], "at_300_k_w_per_m_k": 0.27, "at_high_temperature_w_per_m_k": 0.27}, "thermodynamics": {"method": "Our harmonic sums over the same r²SCAN+rVV10 modes of our DFT code, at constant volume.", "known_error": "They weren't checked against measurements. They leave out anharmonicity, expansion, the glass transition and the configurational entropy.", "heat_capacity_j_per_g_k": {"100 K": 0.183, "150 K": 0.211, "200 K": 0.223, "250 K": 0.229, "300 K": 0.233, "400 K": 0.236, "500 K": 0.238, "600 K": 0.239}, "vibrational_entropy_at_300_k_j_per_k_and_mole_of_atoms": 44.8, "zero_point_energy_mev_per_atom": 22.3}, "vibrations": {"method": "Our sums over the same harmonic r²SCAN+rVV10 modes and Allen–Feldman diffusivities of our DFT code, with the cells pooled. A participation ratio is 1 where all atoms share a mode's energy equally.", "known_error": "They weren't checked against measurements. In four cells of various glasses, VASP's wavenumbers agreed within about 5 cm⁻¹ (root mean square). So small a cell describes the lowest band poorly, and overstates a localised mode's participation ratio.", "columns": ["per cent of the modes", "their mean diffusivity in mm²/s", "per cent of the conductivity at 300 K", "their mean participation ratio at Γ", "per cent of the infrared intensity at Γ, by the Born charges of cells 1 and 2"], "by_wavenumber_per_cm": {"0 to 20": [2.3, 0.514, 11.6, 0.33, 0.5], "20 to 40": [10.1, 0.278, 27.0, 0.41, 2.5], "40 to 60": [14.2, 0.189, 25.7, 0.45, 5.8], "60 to 80": [14.0, 0.139, 18.6, 0.45, 7.1], "80 to 100": [9.8, 0.086, 8.0, 0.38, 7.1], "100 to 120": [5.0, 0.032, 1.5, 0.19, 5.5], "120 to 140": [5.8, 0.021, 1.1, 0.15, 9.0], "140 to 160": [5.0, 0.016, 0.8, 0.1, 10.0], "160 to 180": [5.9, 0.02, 1.1, 0.12, 10.2], "180 to 200": [8.5, 0.023, 1.8, 0.14, 15.5], "200 to 220": [8.4, 0.022, 1.6, 0.13, 11.2], "220 to 240": [6.6, 0.018, 1.0, 0.11, 9.5], "240 to 260": [3.8, 0.008, 0.3, 0.07, 5.0], "260 to 280": [0.8, 0.002, 0.0, 0.04, 0.9]}}, "run_times": ["r²SCAN+rVV10 relaxation, perturbation theory with a field and Allen–Feldman sums in our DFT code, 2 runs (98 to 102 atoms): 3,862 to 4,099 s each on 16 vCPUs (AMD EPYC).", "r²SCAN+rVV10 relaxation, perturbation theory and Allen–Feldman sums in our DFT code, 4 runs (98 to 102 atoms): 3,435 to 4,339 s each on 16 vCPUs (AMD EPYC)."]}